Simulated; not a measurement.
{"formula": "HfAlSi", "space_group": "Cmcm", "property": "optical response and colour of a metal", "method": {"name": "r²SCAN", "program": "dft", "known_error": "In our tests on 21 metals, its reflectance near 633 nm missed the measured one by 4 percentage points in the median, but by 19 to 28 in copper, TiN and AuAl₂, and in an earlier test by 38 in VN."}, "notes": ["The spectrum is that of independent particles, without local fields or spin–orbit coupling. The free electrons' damping isn't calculated, but taken as 0.1 eV. The transitions between bands are smeared by 0.1 eV, and their lifetimes, which would smooth peaks and dips, are left out.", "A reflectance is a flat surface's at normal incidence, and the colour is that of its mirror reflection in daylight. They and ε are means over polarisations. The film is free-standing and has that mean ε, and the sunlight is AM1.5G. The sphere is far smaller than the wavelength, and a value for a range is a mean over photon energy. The dip is the lowest clear local minimum from 390 to 750 nm, and its place is only rough.", "The lowest plasmon is taken as the first energy at which ε₁ rises through zero with an ε₂ under 2, or under 5 if that zero is sharp. The strongest peak of energy loss can lie far higher. Over 8 eV ε₁ often grazes zero, so the plasmon can be many eV wide, and another zero could have counted. Its energy hasn't been tested against measurement."], "values": {"unscreened_plasma_energy_of_free_electrons_eV": 5.0, "least_unscreened_plasma_energy_over_polarisations_eV": 4.25, "polarisation_of_plasmon_and_onset": "along c", "lowest_plasmon_eV": 17.53, "interband_onset_eV": null, "reflectance_percent": {"450 nm": 54, "550 nm": 49, "633 nm": 46, "650 nm": 46}, "permittivity_at_633_nm": {"ε1": 11, "ε2": 18}, "dip_in_reflectance": {"wavelength_nm": 660, "reflectance_percent": 46}, "interband_ε2": {"0.5 eV": 32, "0.75 eV": 25, "1 eV": 18, "1.25 eV": 18, "1.5 eV": 18, "2 eV": 18, "3 eV": 21, "5 eV": 14}, "colour_CIELAB": {"L*": 75, "a*": 0, "b*": -5, "C*": 5}, "sunlight_absorbed_by_an_opaque_piece_percent": 45, "daylight_through_a_10_nm_film_percent": 20, "width_of_hyperbolic_range_eV": 0.0, "absorption_of_a_small_sphere_in_water_um2_per_um3": {"400 to 700 nm": 9.7, "700 to 1350 nm": 6.2}, "mean_interband_ε2_from_800_to_2500_nm": 21}, "structure": {"cell": {"a": 3.841, "b": 14.154, "c": 3.732}, "sites": [["Hf", "4c", 0, 0.0917, 0.25], ["Al", "4c", 0, 0.7499, 0.25], ["Si", "4c", 0, 0.4357, 0.25]], "relaxed_in": "r²SCAN", "starting_structure": "a calculated one from the Alexandria database"}, "ground_state": {"method": "r²SCAN", "program": "dft", "energy_above_hull_meV_per_atom": 88, "magnetic_order": "none"}, "notes_on_the_results": {"notes": ["The free electrons' plasma energy is 5.00 eV (5.1 along a, 4.2 along b and 5.6 along c). The plasmon is given for light polarised along c, where the crystal conducts best. That polarisation's ε₁ first rises through zero at 1.77 eV, but with an ε₂ of 14 that is too damped to count as a plasmon. The lowest zero that is sharp, or has little loss, is the plasmon at 17.53 eV.", "Up to 8 eV, the mean ε₂ of the transitions between bands has a local peak of 24 at 2.8 eV. For light polarised along c, the ε₂ of the transitions between bands is already over 1 at 0.3 eV, the lowest energy that is looked at, so no onset is given. A clear window, in which it stays under 1 just above the plasmon, is looked for only where the plasmon lies under 5 eV.", "At 633 nm, by axis, ε is 9.8 + 14i along a, 21 + 26i along b and 3.5 + 14i along c. Depending on the polarisation, it reflects 42% along a, 53% along b and 44% along c, a contrast of 11 points.", "The absorption of a small sphere of it in water has no strong, clear peak between 0.5 and 5 eV, but rises to 39 μm² per μm³ by 5 eV. The sphere's plasmon needs ε₁ near −3.5 and a small ε₂.", "From 2.50 eV to 3.82 eV, ε₁ is negative for one polarisation and positive for another, and that is the widest of several such stretches. But to count as hyperbolic it has to be larger in size than ε₂ in both, and no such range is 0.05 eV wide. Within that stretch it comes nearest at 2.96 eV, where ε is 3.2 + 24i along a, −4.2 + 22i along b and 4.4 + 21i along c."]}, "run_times": {"this_property": ["r²SCAN single point with independent-particle optics (6 atoms, 540 k-points, 75 bands, k·p interpolation between the k-points): 60 s on 4 vCPUs (Intel Xeon)."]}}